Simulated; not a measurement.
{"formula": "TiFe2P2", "space_group": "P-3m1", "property": "plasma frequency and Fermi velocity", "method": {"name": "r²SCAN", "program": "The DFT code and BoltzTraP2 26.3.1", "known_error": "In our tests on 28 metals, its plasma frequencies missed the measured ones by 13% in the median and were mostly too high, most of all in the magnets Fe and FeSn, at 1.7 and 2.6 times the measured."}, "notes": ["BoltzTraP2 interpolated the bands from 1095 irreducible k-points. The sums over the Fermi surface are at 300 K, without spin–orbit coupling, averaged over magnetic domains. The plasma frequency is Drude's, unscreened. All electrons are taken to have one mean free path λ, which isn't calculated. Correlations that make electrons heavier are left out.", "These are the figures of the magnetic order that is given, and can change much with that order.", "The remaining notes are on the crystal's structure and ground state.", "r²SCAN puts the magnetic metals Cr, Fe and Co too low in energy beside many of their compounds, so one that has been made can seem unstable, most of all where that element is among its competing phases.", "r²SCAN can give a metal moments that are too large, or that the real one lacks, and can choose the wrong order."], "caution": "The crystal's structure or ground state is in some doubt; see the notes after the results.", "structure": {"cell": {"a": 3.704, "c": 5.725}, "sites": [["Ti", "1a", 0, 0, 0], ["Fe", "2d", "1/3", "2/3", 0.3478], ["P", "2d", "1/3", "2/3", 0.7448]], "relaxed_in": "r²SCAN", "starting_structure": "a guess, made by putting other elements into a known structure and scaling its cell"}, "values": {"plasma_frequency_eV": 2.57, "rms_fermi_velocity_1e5_m_per_s": 2.34, "resistivity_times_mean_free_path_1e-16_ohm_m2": 18.3, "lowest_plasma_frequency_eV": 2.29, "highest_plasma_frequency_eV": 3.06, "resistivity_times_mean_free_path_along_best_axis_1e-16_ohm_m2": 13.6, "resistivity_times_mean_free_path_along_worst_axis_1e-16_ohm_m2": 22.3}, "ground_state": {"method": "r²SCAN", "program": "dft", "energy_above_hull_meV_per_atom": 139, "magnetic_order": "antiferromagnetic"}, "notes_on_the_results": {"notes": ["The plasma frequency is 2.29 eV in the ab plane and 3.06 along c, with a root mean square of 2.57. On their own k-mesh, these sums have 0.63 states per eV and atom at the Fermi level.", "The resistivity times λ is 22.3 × 10⁻¹⁶ Ω m² in the ab plane and 13.6 along c, with a harmonic mean of 18.3.", "The remaining notes are on the crystal's structure and ground state.", "In its magnetic order, a distortion strains the crystal by up to 0.3%, which is averaged out in the structure that is given."]}, "run_times": {"this_property": ["r²SCAN single point with band energies, 6 runs (10 atoms, 1,152 k-points, spin-polarised): from 36 s (bands at 154 k-points) to 51 s (bands at 548 k-points) on 16 vCPUs (AMD EPYC), summing to 4.3 min.", "BoltzTraP2, band interpolation and Boltzmann transport, 3 runs (10 atoms, 14 bands): from 5 s (154 irreducible k-points) to 9 s (1,095 irreducible k-points) on 4 vCPUs (Intel Xeon), summing to 20 s.", "Together these used 71 vCPU-minutes."]}}